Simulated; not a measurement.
{"formula": "Sr2MnGaO5", "space_group": "Ima2", "property": "electronic permittivity and Born charges", "method": {"name": "HSE06 perturbation theory, with the ions held, on the structure from r²SCAN+U (U = 1.7 eV on Mn), in its magnetic order", "program": "dft", "known_error": "In our tests of HSE06 on 15 magnetic insulators, beside four in which it gave no value or didn't finish, the electronic permittivity was typically 6% from the measured one, and no crystal's mean error was much over 10%, except in two compounds of Eu, whose values were 20 and 51% too high."}, "notes": ["The indices and the reflectance, at normal incidence, hold well below the gap and above the vibrations, and the polarisability is by Clausius and Mossotti's relation. A single permittivity is a mean over directions, and the single index and the reflectance follow from the mean electronic permittivity. The principal indices are listed lowest first, and the birefringence is their spread.", "Tensors have x along a and y in the plane of a and b, and a Born tensor is that of the atom at its site's listed position, with a row for each direction of the field. An element's sites are numbered in the structure's order.", "The structure's stability wasn't tested in HSE06.", "The remaining notes are on the crystal's structure and ground state.", "In our tests on oxides, the gap in r²SCAN with a U missed measured ones by 0.5 eV on average, and was about as often too wide as too narrow.", "r²SCAN+U can choose the wrong magnetic order, or give one to a crystal that really has none."], "caution": "Some of these results are doubtful; see the notes after them.", "structure": {"cell": {"a": 16.33, "b": 5.498, "c": 5.355}, "sites": [["Sr", "8c", 0.1122, 0.0134, 0], ["Mn", "4a", 0, 0, 0.5027], ["Ga", "4b", 0.25, 0.5695, 0.9601], ["O", "4b", 0.25, 0.6222, 0.6119], ["O", "8c", 0.0049, 0.7484, 0.7517], ["O", "8c", 0.1457, 0.0423, 0.5196]], "relaxed_in": "r²SCAN+U (U = 1.7 eV on Mn)", "starting_structure": "a measured one from the Crystallography Open Database"}, "values": {"electronic_permittivity": 3.96, "refractive_index": 1.99, "principal_refractive_indices": [1.932, 2.012, 2.021], "birefringence": 0.089, "reflectance_below_the_gap": 0.109, "electronic_polarisability_Å3_per_formula_unit": 14.2, "electronic_permittivity_tensor": [[3.73, 0, 0], [0, 4.09, 0], [0, 0, 4.05]], "born_charges_e": [{"site": "Sr", "mean": 2.45, "tensor": [[2.48, -0.02, 0.06], [-0.09, 2.46, -0.02], [0.09, -0.04, 2.4]]}, {"site": "Mn", "mean": 4.05, "tensor": [[2.75, 0.11, 0], [-0.21, 4.86, 0], [0, 0, 4.53]]}, {"site": "Ga", "mean": 2.67, "tensor": [[3.11, 0, 0], [0, 2.28, -0.03], [0, 0.24, 2.63]]}, {"site": "O1", "mean": -2.11, "tensor": [[-2.1, 0, 0], [0, -1.9, 0.39], [0, 0.44, -2.34]]}, {"site": "O2", "mean": -2.59, "tensor": [[-1.67, 0, 0], [0, -3.14, 1.36], [0, 1.39, -2.95]]}, {"site": "O3", "mean": -2.16, "tensor": [[-2.69, 0.29, 0.12], [0.4, -1.94, -0.05], [0.14, -0.01, -1.86]]}]}, "ground_state": {"method": "r²SCAN+U", "program": "dft", "energy_above_hull_meV_per_atom": 0, "magnetic_order": "antiferromagnetic"}, "notes_on_the_results": {"notes": ["The field's k-mesh was a little too coarse. So HSE06's response is corrected by half of the change that PBEsol+U shows from that mesh to a converged one, since HSE06's electronic permittivity changed by about that share in our tests. Uncorrected, the mean electronic permittivity is 3.90.", "Where the gap without exact exchange is narrow or closed, as it is here, HSE06's electronic permittivity can be far off.", "The remaining notes are on the crystal's structure and ground state.", "Against the structure on which the magnetic orders were first compared, the lowest one's relaxation strains the crystal by up to 2.2% and shifts atoms by up to 0.06 Å."]}, "run_times": {"this_property": ["HSE06 single point (18 atoms, 24 k-points, spin-polarised): 2.8 min on 16 vCPUs (AMD EPYC).", "HSE06 DFPT permittivity and Born charges with their ground state (18 atoms, 24 k-points, spin-polarised): 24 min on 32 vCPUs (AMD EPYC).", "PBEsol+U single point, 4 runs (18 atoms, spin-polarised): from 12 s (24 k-points, light settings) to 20 s (36 k-points) on 4 vCPUs (AMD EPYC), summing to 61 s.", "PBEsol+U single point (18 atoms, 147 k-points, spin-polarised): 18 s on 16 vCPUs (AMD EPYC).", "PBEsol+U search for the lowest filling of the orbitals, 2 runs (18 atoms, 9 k-points, spin-polarised, light settings): 7 to 8 s each on 4 vCPUs (AMD EPYC).", "PBEsol+U single point with band energies, 2 runs (18 atoms, 147 k-points, spin-polarised): 20 s (bands at 6 k-points) and 23 s (bands at 88 k-points) on 16 vCPUs (AMD EPYC).", "PBEsol+U DFPT permittivity and Born charges with their ground state, 2 runs (18 atoms, spin-polarised): 65 s (24 k-points) and 8.8 min (120 k-points, 480-point k-mesh for the field's response in a reduced basis) on 16 vCPUs (AMD EPYC).", "Together these used 16 vCPU-hours."]}}